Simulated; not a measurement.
{"title": "InCl(g) → InCl*, on InP(001)-2×4 with mixed dimers", "sort": "adsorption of a growth species", "process": "epitaxy on InP from the vapour, or its doping, pretreatment or contamination", "equation": "InCl(g) → InCl*", "surface": "InP(001)-2×4 with mixed dimers: one In–P dimer on a whole layer of paired In atoms. It is clean. In the equation, * marks a group on the surface.", "molecules": ["indium monochloride"], "series": [{"series": "adsorption of a growth species, as the reaction changes (crystal: InP; face: (001)-2×4 with mixed dimers; cover: none)", "what_changes": "the reaction", "here": "InCl(g) → InCl*"}, {"series": "adsorption of a growth species, as the crystal changes (reaction: InCl(g) → InCl*; face: (001)-2×4 with mixed dimers; cover: none)", "what_changes": "the crystal", "here": "InP"}, {"series": "adsorption of a growth species, as the face changes (reaction: InCl(g) → InCl*; crystal: InP; cover: none)", "what_changes": "the face", "here": "(001)-2×4 with mixed dimers"}], "method": {"slab": "The slab has 7 atomic layers, and was built at the bulk's r²SCAN+rVV10 lattice constants. Its lowest two layers are held, as is the underside's ending of H on three dangling bonds in four. The top's reconstruction and cover were chosen, and weren't tested against others. For this record DFT relaxed all but the 56 held atoms of the slab's 124 (In₅₀P₅₀H₂₄), in a periodic cell of 16.65 by 16.65 Å at 90° (2.77 nm²) that is 25 Å high. Any DFT that went into making the slab beforehand, as for its lattice constants, was done in our DFT code, another plane-wave PAW code.", "dft": "Plane-wave PAW DFT in VASP 6.6.1, with a cutoff of 500 eV, the single k-point (0.25, 0.25), Gaussian smearing of 0.02 eV and a dipole correction. Each gas is one molecule in a box, at the same cutoff. The PAW datasets are VASP's Cl_h, H_GW, In_d and P_h, whose projectors are applied in real space on slabs. Structures were converged on r²SCAN+rVV10's own forces, to 0.03 eV/Å unless a doubt says otherwise, by our optimiser, in which a learned potential only chooses the next point. Each energy is then a single point from a fresh start, with its total moment held at a whole number. Where a closed shell on a slab had orbitals that polarise easily, or a narrow gap, a start with opposed moments was tried too, and a triplet if that won, if the gap was narrow or, in r²SCAN+rVV10, if one atom had filled and empty levels close together. A molecule with a small gap was tried at other total moments. Other methods began from r²SCAN+rVV10's moments, and on a slab kept an open shell's total. The lowest state is given, and that search can miss a lower one. The values in HSE06-D3(BJ), rev-vdW-DF2 and RPBE are such single points on r²SCAN+rVV10's structures, and not those methods' own minima or saddles. RPBE has no dispersion term, so can put a state that dispersion binds, as it does a large adsorbed molecule, far too high. Short launches in RPBE start each run, seed its spins, and print the charges of r²SCAN+rVV10's orbitals, which they then hold still. Their energies and forces, of which VASP can warn, aren't used.", "search": "Where a state's sites or forms were searched, that was done with the potential PET-MAD (PET-MAD-S 1.6, learned from r²SCAN without spin), with D3(BJ) added. DFT relaxed the lowest few, and its lowest is given, passing over any that were seen to have split or swapped atoms. A lower form may exist."}, "known_errors": ["This sort of step hasn't been checked against measurements. Where 17 of our saddles' energies from the gas were set against experiments, mostly for small molecules on silicon and metals, r²SCAN+rVV10 was off by 0.38 eV on average (70% of their mean size), and too low in 16. On the same structures the error was 0.30 eV (55%) in rev-vdW-DF2, 0.28 eV (51%) in RPBE. These checks, and any counts of repeated searches, are from calculations in our DFT code, another code. On our DFT code's structures for 81 cases, VASP's barriers and energies differed from that code's by a mean 0.016 eV in r²SCAN+rVV10 (1.4% of their mean size), by 0.009 eV or less in HSE06-D3(BJ) and RPBE (under 1%), and by 0.031 eV in rev-vdW-DF2 (3%). In the 38 quickest of 64 cases that were repeated whole, r²SCAN+rVV10's values differed by a median 0.013 eV (1%). But three of those searches ended with another path or site, and had values up to fourfold, or 1.5 eV, apart.", "In our DFT code, a finer k-mesh moved barriers and reaction energies by under 0.01 eV on average (under 1%), and by 0.17 eV at most.", "Energies are electronic ones, extrapolated to no smearing, with no zero-point, thermal or entropy terms and no spin–orbit coupling. They hold for this slab and coverage, and the slab's size wasn't varied for this case."], "values": [{"quantity": "adsorption energy", "definition": "The energy with the molecule in the lowest place that was found, less that of the surface and the molecule apart, so it's negative where it binds. No path from the gas was calculated.", "eV": {"r²SCAN+rVV10": -1.47, "HSE06-D3(BJ)": -1.55, "rev-vdW-DF2": -1.31, "RPBE": -0.59}, "agreement": "The slab's 3 methods with dispersion agree on the sign, and span 0.24 eV, or 16% of r²SCAN+rVV10's value. RPBE, without dispersion, has the same sign as r²SCAN+rVV10."}], "notes": ["HSE06-D3(BJ)'s exact exchange is on VASP's coarser grid (PRECFOCK = Fast). "], "states": {"about": "All of these are r²SCAN+rVV10's, unless a key names another method. An atom's number is its place in the cell, and a bonded neighbour is any atom within about 1.3 times the sum of the covalent radii, which at a saddle can be a mere contact. A slab's gap and edges are those of the whole thin slab at its k-points, surface states and underside included, so they aren't the material's own. Those points omit Γ, so they can overstate even the slab's gap, and serve only to compare states. Where a molecule has no bound empty level, its LUMO is a state of its box. The dipole is the whole cell's, and is positive where its positive end is on top. Bader's charges are from VASP's smooth valence density, in basins that critic2 found, and in tests lay up to 0.23 e from those of our DFT code (about 6% of Si's, and 10% of H's). ", "each": [{"state": "the surface", "formula": "In₅₀P₅₀H₂₄", "forms_relaxed_by_dft": 1, "gap_eV": {"r²SCAN+rVV10": 1.37, "HSE06-D3(BJ)": 1.68}, "band_edges_from_the_vacuum_eV": {"r²SCAN+rVV10": {"highest_filled": -4.67, "lowest_empty": -3.3}, "HSE06-D3(BJ)": {"highest_filled": -4.76, "lowest_empty": -3.08}}, "dipole_e_Å": 0.25}, {"state": "InCl in the gas", "formula": "InCl", "bonded_neighbours_Å": {"In1": "Cl2 2.42", "Cl2": "In1 2.42"}, "bader_charges_e": {"In1": 0.67, "Cl2": -0.67}, "homo_lumo_gap_eV": {"r²SCAN+rVV10": 4.28, "HSE06-D3(BJ)": 4.71}}, {"state": "InCl on the surface", "formula": "In₅₁P₅₀H₂₄Cl", "forms_relaxed_by_dft": 8, "bonded_neighbours_Å": {"In125": "Cl126 2.73, P29 2.94, P32 3.05", "Cl126": "In9 2.60, In125 2.73"}, "bader_charges_e": {"In125": 0.59, "Cl126": -0.68}, "gap_eV": {"r²SCAN+rVV10": 1.22, "HSE06-D3(BJ)": 1.51}, "band_edges_from_the_vacuum_eV": {"r²SCAN+rVV10": {"highest_filled": -4.81, "lowest_empty": -3.59}, "HSE06-D3(BJ)": {"highest_filled": -4.88, "lowest_empty": -3.37}}, "dipole_e_Å": 0.0, "positions_Å": "In9 19.59 6.27 14.16; P29 18.85 8.39 12.83; P32 14.66 8.35 13.01; In125 16.92 9.08 14.93; Cl126 17.56 6.55 15.76"}]}, "run_times": ["relaxations with the learned potential PET-MAD and D3(BJ) (126 atoms): 219 s on 8 vCPUs (AMD EPYC).", "r²SCAN+rVV10 relaxation in VASP, with the learned potential PET-MAD choosing the steps, 9 runs (124 to 126 atoms): 1,399 to 3,134 s each on 32 vCPUs (AMD EPYC, Intel Xeon).", "r²SCAN+rVV10 single point in VASP, after a rough start in RPBE, 9 runs (124 to 126 atoms): 902 to 2,266 s each on 32 vCPUs (AMD EPYC, Intel Xeon).", "rev-vdW-DF2 single point in VASP, after a rough start in RPBE, 2 runs (124 to 126 atoms): 974 to 1,105 s each on 32 vCPUs (AMD EPYC).", "RPBE single point in VASP, after a rough start in RPBE, 2 runs (124 to 126 atoms): 354 to 709 s each on 32 vCPUs (AMD EPYC).", "HSE06-D3(BJ) single point in VASP, after a rough start in RPBE, 2 runs (124 to 126 atoms): 8,647 to 12,606 s each on 32 vCPUs (AMD EPYC).", "r²SCAN+rVV10 relaxation of a molecule in VASP, with the learned potential PET-MAD choosing the steps (2 atoms): 108 s on 8 vCPUs (AMD EPYC).", "r²SCAN+rVV10 single point of a molecule in VASP, after a rough start in RPBE (2 atoms): 108 s on 8 vCPUs (Intel Xeon).", "rev-vdW-DF2 single point of a molecule in VASP, after a rough start in RPBE (2 atoms): 122 s on 8 vCPUs (AMD EPYC).", "RPBE single point of a molecule in VASP, after a rough start in RPBE (2 atoms): 47 s on 8 vCPUs (AMD EPYC).", "HSE06-D3(BJ) single point of a molecule in VASP, after a rough start in RPBE (2 atoms): 26 s on 8 vCPUs (AMD EPYC)."]}